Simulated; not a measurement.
{"material": "amorphous Hf₅₈Si₃₄Ta₈ oxide", "family": "amorphous high-κ oxides", "design": {"base": "Hf", "second": "Si", "second_percent": 34, "third": "Ta", "third_percent": 8, "fourth": null, "fourth_percent": 0, "nitrogen": 0}, "nominal_atomic_percent": {"Hf": 19.08, "O": 67.11, "Si": 11.18, "Ta": 2.63}, "method": "One cell of this glass, which learned potentials quenched from the melt and DFT then relaxed. One cell's values scatter about the glass's. Springs kept the hot anions from pairing. So fast a quench leaves more disorder than a real glass has, and the composition may really crystallise or unmix. VASP then calculated the cells in r²SCAN+rVV10 at one k-point, without spin. A cell counts as relaxed if no force is over 0.15 eV/Å. A learned potential proposes how the ions follow a strain or a field, and directions in which it slides are pinned. That can leave one cell's modulus a fifth too high. The moduli are Voigt's averages, an upper bound. Neighbours are counted within 1.32 times the cation's usual distance to its three nearest anions, and their means are over the cations. The mean bond length averages each kind of bond's median. The formation energy is from the elements' crystals and molecules, whose runs had their own cutoff and k-meshes, with no correction. The electrons' responses are plain r²SCAN's. The spectrum is of independent electrons on a finer mesh, with the empty bands raised by HSE06's shift. Tauc's line is fitted where α is 30,000 to 200,000 per cm, and no gap is given where it ends well below the cells' lowest transitions. The index is at 633 nm, from ε∞ in a finite field, with that spectrum's dispersion.", "check_against_measurements": {"summary": "Against measurements on dense films and bulk glasses of oxides and oxynitrides, this method's mean error, and its root-mean-square error in a change, were: density 1% low and 5% (45 cases); Young's modulus 18% low and 21% (29 cases); index 1% high and 3% (34 cases); dielectric constant κ 3% low and 37% (76 cases); Tauc gap 13% low and 23% (31 cases, and 1 with no value). Over amorphous materials of all sorts, they were 1% high and 2% for 50 bond lengths, and 1% high and 13% for 53 coordination numbers. No formation energy or thermal conductivity was compared.", "properties": {"density": {"bar": "met", "least_change_taken_as_resolved": "12%"}, "Young's modulus": {"bar": "missed, with an error in a change of 21% (23% among films), against a bar of 11% and 64% for predicting no change", "least_change_taken_as_resolved": "26%"}, "refractive index": {"bar": "missed, with an error in a change of 4.1% among films, against a bar of 3.5% and 19% for predicting no change", "least_change_taken_as_resolved": "7%"}, "dielectric constant κ": {"bar": "missed, with an error in a change of 37% (45% among films), against a bar of 15% and 90% for predicting no change", "least_change_taken_as_resolved": "57%"}, "Tauc gap": {"bar": "missed, with an error in a change of 23%, against a bar of 9% and 39% for predicting no change", "least_change_taken_as_resolved": "26%"}, "mean bond length": {"bar": "missed, with an error in a change of 2.7% among films, against a bar of 2% and 22% for predicting no change", "least_change_taken_as_resolved": "4%"}, "mean coordination number": {"bar": "missed, with an error in a change of 13% (15% among films), against a bar of 10% and 69% for predicting no change", "least_change_taken_as_resolved": "17%"}}}, "atoms_in_the_cell": {"Hf": 19, "O": 70, "Si": 11, "Ta": 4}, "density_g_per_cm3": 6.917, "youngs_modulus_gpa": 105.955, "mean_coordination": 5.441, "mean_bond_length_angstrom": 1.97, "formation_energy_ev_per_atom": -3.357, "static_dielectric_constant": 12.053, "refractive_index": 1.901, "tauc_gap_ev": 5.372, "bulk_modulus_gpa": 85.066, "shear_modulus_gpa": 40.992, "electronic_dielectric_constant": 3.522, "hse06_gap_between_levels_at_gamma_ev": 5.484, "failures": [], "structure_from_the_learned_potential": {"cubic_cell_side_angstrom": 11.041, "positions_angstrom": {"Hf": [[6.763, 6.682, 8.312], [5.797, 0.232, 3.18], [8.83, 10.635, 1.584], [8.215, 4.106, 6.998], [8.744, 0.719, 8.641], [7.07, 1.989, 0.19], [4.094, 3.816, 0.0], [10.191, 4.379, 1.846], [8.696, 1.318, 5.19], [0.298, 0.908, 3.287], [0.192, 3.051, 6.631], [4.074, 8.629, 8.362], [10.755, 8.55, 3.686], [2.642, 6.197, 2.188], [3.342, 0.418, 10.808], [9.82, 5.291, 9.579], [5.867, 3.011, 4.991], [4.806, 5.885, 5.646], [10.979, 1.789, 0.105]], "O": [[7.89, 9.279, 11.022], [1.637, 6.635, 0.257], [10.968, 2.58, 2.112], [7.899, 5.003, 8.794], [4.826, 7.033, 7.299], [2.298, 10.068, 0.783], [9.148, 2.167, 7.08], [9.25, 0.552, 3.403], [2.814, 4.811, 9.865], [6.86, 0.145, 8.019], [9.028, 10.812, 6.615], [4.485, 10.726, 1.762], [10.551, 8.496, 10.803], [1.049, 4.485, 5.624], [6.003, 4.553, 3.634], [4.312, 4.021, 5.692], [5.649, 6.177, 9.92], [1.852, 1.839, 10.911], [9.25, 5.724, 6.283], [10.733, 10.057, 5.003], [8.769, 5.276, 2.957], [0.805, 7.658, 2.153], [3.435, 7.998, 2.561], [5.85, 9.664, 5.903], [6.545, 5.371, 6.563], [4.261, 5.97, 0.953], [10.191, 4.105, 8.0], [4.474, 9.988, 9.82], [3.168, 4.0, 1.981], [6.008, 3.778, 0.681], [10.853, 1.132, 9.146], [1.537, 1.896, 7.386], [4.738, 2.142, 3.459], [1.289, 10.051, 3.306], [4.562, 0.829, 6.721], [6.987, 9.631, 3.372], [0.346, 6.954, 4.765], [10.375, 3.758, 10.849], [10.774, 0.183, 1.384], [8.308, 3.395, 1.385], [2.251, 1.522, 2.988], [0.516, 6.084, 9.088], [0.569, 10.442, 7.392], [7.653, 7.799, 6.684], [8.9, 1.014, 10.891], [10.168, 6.103, 0.621], [7.157, 0.891, 1.918], [8.868, 7.924, 4.637], [3.409, 9.505, 6.732], [7.369, 2.25, 9.257], [8.688, 7.229, 9.396], [6.287, 0.153, 10.666], [6.679, 1.065, 4.825], [2.38, 0.015, 9.086], [9.284, 9.868, 8.975], [10.215, 8.278, 6.876], [4.052, 10.515, 4.298], [2.814, 6.01, 4.28], [6.835, 6.365, 1.272], [2.752, 7.447, 9.112], [4.608, 2.248, 9.632], [6.359, 2.866, 7.038], [5.502, 8.416, 0.438], [9.489, 8.932, 2.269], [7.973, 3.258, 5.054], [5.781, 7.196, 4.393], [6.21, 8.627, 8.977], [0.842, 5.133, 2.946], [4.086, 1.991, 1.016], [10.732, 1.971, 4.974]], "Si": [[0.162, 7.357, 0.695], [1.2, 5.62, 4.517], [3.45, 2.44, 2.47], [1.143, 0.604, 8.296], [6.1, 9.559, 10.4], [9.158, 7.291, 6.153], [10.376, 9.873, 6.565], [1.983, 6.18, 9.71], [5.55, 6.809, 0.357], [9.09, 8.686, 10.02], [4.393, 10.455, 5.903]], "Ta": [[5.698, 1.551, 8.166], [2.973, 9.772, 2.483], [6.925, 8.514, 4.88], [7.152, 4.762, 2.175]]}}, "structure_relaxed_by_dft": {"cubic_cell_side_angstrom": 11.0, "positions_angstrom": {"Hf": [[6.713, 6.605, 8.234], [5.826, 0.192, 3.171], [8.884, 10.688, 1.508], [8.205, 4.078, 6.952], [8.764, 0.77, 8.663], [6.951, 2.036, 0.222], [3.823, 3.675, 10.959], [10.076, 4.375, 1.862], [8.711, 1.268, 5.173], [0.332, 0.934, 3.274], [0.211, 3.042, 6.627], [4.071, 8.509, 8.218], [10.703, 8.547, 3.679], [2.579, 6.187, 2.155], [3.582, 0.384, 10.779], [9.738, 5.273, 9.554], [5.844, 2.922, 5.054], [4.789, 5.763, 5.508], [0.157, 1.891, 0.106]], "O": [[7.797, 9.333, 10.875], [1.567, 6.614, 0.235], [10.984, 2.624, 2.116], [7.849, 4.956, 8.753], [4.81, 6.94, 7.161], [2.317, 10.178, 0.796], [9.159, 2.158, 7.056], [9.254, 0.597, 3.329], [2.699, 4.795, 9.743], [6.902, 0.104, 8.054], [9.004, 10.776, 6.626], [4.565, 10.556, 1.758], [10.448, 8.486, 10.774], [1.05, 4.489, 5.63], [5.898, 4.546, 3.734], [4.275, 3.917, 5.743], [5.585, 6.134, 9.827], [2.108, 2.221, 10.929], [9.273, 5.674, 6.246], [10.679, 10.055, 5.015], [8.636, 5.245, 2.961], [0.764, 7.622, 2.146], [3.358, 7.982, 2.53], [5.765, 9.541, 5.965], [6.553, 5.291, 6.477], [4.13, 5.942, 0.886], [10.171, 4.076, 8.015], [4.409, 9.839, 9.702], [3.145, 3.921, 2.02], [5.86, 3.769, 0.722], [10.89, 1.223, 9.14], [1.603, 1.897, 7.312], [4.757, 2.078, 3.516], [1.237, 10.017, 3.278], [4.598, 0.837, 6.672], [6.997, 9.585, 3.435], [0.403, 6.983, 4.78], [10.345, 3.755, 10.834], [10.836, 0.27, 1.314], [8.205, 3.385, 1.381], [2.316, 1.404, 2.946], [0.417, 6.159, 9.04], [0.601, 10.427, 7.414], [7.664, 7.726, 6.669], [8.861, 1.059, 10.835], [10.057, 6.087, 0.64], [7.139, 0.838, 1.852], [8.864, 7.883, 4.617], [3.303, 9.538, 6.725], [7.327, 2.245, 9.258], [8.612, 7.207, 9.344], [6.035, 0.189, 10.58], [6.705, 0.988, 4.838], [2.388, 0.184, 9.189], [9.337, 9.865, 8.924], [10.207, 8.245, 6.877], [4.046, 10.463, 4.281], [2.831, 5.956, 4.253], [6.71, 6.319, 1.277], [2.716, 7.415, 9.027], [4.573, 2.229, 9.606], [6.387, 2.808, 7.057], [5.461, 8.354, 0.376], [9.474, 8.968, 2.228], [7.955, 3.192, 5.029], [5.77, 7.158, 4.319], [6.187, 8.555, 8.868], [0.791, 5.136, 2.957], [4.249, 1.891, 1.098], [10.727, 1.973, 4.962]], "Si": [[0.098, 7.341, 0.699], [1.204, 5.615, 4.517], [3.508, 2.381, 2.489], [1.199, 0.649, 8.274], [6.056, 9.491, 10.291], [9.179, 7.247, 6.126], [10.357, 9.844, 6.592], [1.901, 6.186, 9.636], [5.45, 6.745, 0.311], [9.026, 8.672, 9.932], [4.361, 10.41, 5.889]], "Ta": [[5.71, 1.495, 8.183], [2.961, 9.78, 2.498], [6.897, 8.443, 4.909], [6.994, 4.723, 2.195]]}}, "run_times": ["melt and quench on the learned potential PET-MAD-S 1.6 (with VASP's single points, to correct its pressure), 6 runs (97 to 104 atoms): 3,607 to 11,008 s each on 4 vCPUs (AMD EPYC, Intel Xeon).", "r²SCAN+rVV10 relaxation in VASP, 6 runs (97 to 104 atoms): 282 to 589 s each on 16 vCPUs (AMD EPYC, Intel Xeon).", "r²SCAN response to a field in VASP, 4 runs (97 to 104 atoms): 1,844 to 4,782 s each on 16 vCPUs (AMD EPYC).", "r²SCAN+rVV10 force constants in VASP, 4 runs (97 to 104 atoms): 622 to 892 s each on 16 vCPUs (AMD EPYC).", "r²SCAN+rVV10 elastic constants in VASP, 6 runs (97 to 104 atoms): 1,134 to 1,559 s each on 16 vCPUs (AMD EPYC).", "HSE06 levels in VASP, 4 runs (97 to 104 atoms): 185 to 827 s each on 16 vCPUs (AMD EPYC).", "r²SCAN optical spectrum in VASP, 4 runs (97 to 104 atoms): 738 to 924 s each on 16 vCPUs (AMD EPYC)."]}